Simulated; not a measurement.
{"formula": "Pd3Ag", "space_group": "Cmmm", "property": "Bader charges", "method": {"name": "r²SCAN, with Bader's analysis of the density", "program": "our DFT code", "known_error": "In our tests on over 100 crystals, our DFT code's and VASP's mean charges of an element differed by 0.01 e in the median, and by about 0.3 e at most, in perchlorates, where our DFT code's match a calculation with all the electrons."}, "notes": ["A Bader charge is not an oxidation state: in a salt it's usually smaller, and in an alloy it also counts how the atoms share the space.", "Our own script averages the atoms' charges, and gives any maximum of the density on a bond between two like atoms of a non-metal or metalloid to those atoms.", "Electrons between the atoms, as in an electride, count as an atom's unless the density has a maximum there."], "caution": "The crystal's structure or ground state is in some doubt; see the notes after the results.", "structure": {"cell": {"a": 5.553, "b": 8.033, "c": 2.77}, "sites": [["Pd", "2a", 0, 0, 0], ["Pd", "4f", 0.25, 0.25, 0.5], ["Ag", "2b", 0.5, 0, 0]], "relaxed_in": "r²SCAN", "starting_structure": "a calculated one, made by putting other elements into a structure from the Materials Project or the Crystallography Open Database and relaxing it with the learned potential PET-OMat"}, "values": {"mean_charges_e": {"Pd": -0.05, "Ag": 0.16}, "mean_basin_volumes_Å3": {"Pd": 15.6, "Ag": 14.9}}, "ground_state": {"method": "r²SCAN", "program": "our DFT code", "energy_above_hull_meV_per_atom": 5, "magnetic_order": "ferromagnetic", "kind_of_order_is_decided_in_this_method": false}, "notes_on_the_results": {"notes": ["The remaining notes are on the crystal's structure and ground state.", "The magnetic order is undecided, since the lowest states are too close to rank with confidence. DFT often gives a metal weak moments that the real one lacks, so this one's may not be real."]}, "run_times": {"this_property": ["Our DFT code, r²SCAN single point with Bader charges (4 atoms, 3,456 k-points, spin-polarised): 41 s on 16 vCPUs (AMD EPYC)."]}}